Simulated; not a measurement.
{"formula": "Rb3Li2PbCl9", "space_group": "P-3m1", "property": "spin–orbit splittings at the band edges", "method": {"name": "r²SCAN with spin–orbit coupling", "program": "dft", "known_error": "In our tests on 11 semiconductors with no atom heavier than tellurium, r²SCAN's split-off energies were typically 5% under the measured ones (in Carrier and Wei, arXiv:cond-mat/0403409), while its gaps are usually too narrow, and its spin splittings have had only one test against measurement (Sakano et al., arXiv:1205.3005)."}, "notes": ["The bands, and so the gap, were made self-consistent with spin–orbit coupling, with no atom moved.", "The crystal has an inversion, which with time reversal keeps every level twofold, so no band's spins are split."], "caution": "The crystal's structure or ground state is in some doubt; see the notes after the results.", "structure": {"cell": {"a": 7.185, "c": 8.918}, "sites": [["Rb", "1a", 0, 0, 0], ["Rb", "2d", "1/3", "2/3", 0.3029], ["Li", "2d", "1/3", "2/3", 0.8927], ["Pb", "1b", 0, 0, 0.5], ["Cl", "3e", 0.5, 0, 0], ["Cl", "6i", 0.1665, 0.8335, 0.6634]], "relaxed_in": "r²SCAN+rVV10", "starting_structure": "a calculated one from the Alexandria database"}, "values": {"r²SCAN_gap_without_the_coupling_eV": 0.72, "r²SCAN_gap_with_the_coupling_eV": 0.75, "valence_top_at": "A", "conduction_bottom_at": "Γ", "valence_spin_splitting_meV": 0, "valence_spin_splitting_coefficient_α_eV_Å": 0, "conduction_spin_splitting_meV": 0, "conduction_spin_splitting_coefficient_α_eV_Å": 0}, "ground_state": {"method": "r²SCAN+rVV10", "program": "dft", "energy_above_hull_meV_per_atom": 32, "magnetic_order": "none"}, "notes_on_the_results": {"notes": ["Without the coupling, the valence edge at A has three levels within 71 meV. With it, the second pair of levels there lies 41 meV lower than the first, and the third 110 meV lower. The closest fit to one threefold level has a split-off energy of 76 meV. That doesn't count as a value, since without the coupling another level lies 572 meV lower, and the coupling here may be strong enough to mingle the two.", "Without the coupling, the conduction edge isn't a threefold level that lies clear of the other bands, so it gets no split-off energy.", "The remaining notes are on the crystal's structure and ground state.", "At its size, the gap in r²SCAN+rVV10 is typically 20 to 40% too narrow, by our tests, and can be under half the real one."]}, "run_times": {"this_property": ["r²SCAN single point, 2 runs (15 atoms): 8 s (36 k-points) and 18 s (135 k-points) on 4 vCPUs (Intel Xeon).", "r²SCAN single point with band energies (15 atoms, 72 k-points, bands at 39 k-points): 8 s on 16 vCPUs (Intel Xeon).", "r²SCAN single point with band energies (15 atoms, 72 k-points, bands at 8 k-points): 17 s on 4 vCPUs (Intel Xeon).", "r²SCAN+SOC single point with band energies (15 atoms, 36 k-points, with a search for the band edges over many further k-points): 20 s on 16 vCPUs (Intel Xeon).", "Together these used 10 vCPU-minutes."]}}